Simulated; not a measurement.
{"formula": "CsTl2YI6", "space_group": "R3", "property": "relaxed structure and formation energy", "method": {"name": "r²SCAN+rVV10", "program": "our DFT code"}, "notes": ["A learned potential took the relaxation's first steps, and DFT finished it. No distortion of lower symmetry was looked for, except any that an order of spins or orbitals brings, so the crystal may be unstable against one.", "The values with spin–orbit coupling rest on a further run, with no atom moved. All the others leave it out. In our tests on six compounds, our DFT code and VASP differed by 0.01 eV per atom on average in the coupling's effect on the formation energy.", "The hull is built from a list of measured and predicted phases of these elements, in the same method. Most of those were relaxed by a learned potential and then loosely by DFT, which in a few left the potential's cell as it was.", "In our tests the cohesive energies of 22 transition metals missed by 0.4 eV per atom on average, and a compound carries its elements' errors in proportion.", "Without spin–orbit coupling, which lowers free atoms of Tl, Pb, Bi and Po, the cohesive energy is too high.", "A label such as Tl1 counts that element's sites, in the structure's order.", "The formation energy is relative to bcc Cs, hcp Tl, hcp Y (ferromagnetic in r²SCAN+rVV10, unlike the real metal; the moments lower that metal by about 40 meV per Y atom) and solid I₂.", "Our list of phases has no other structure of this formula, so none was compared.", "The gap of a halide in r²SCAN+rVV10 is typically 25 to 35% too narrow, by our tests.", "With spin–orbit coupling a gap in r²SCAN+rVV10 is usually too narrow, so it needn't be nearer the real one than the gap without."], "values": {"formation_energy_eV_per_atom": -1.257, "energy_above_hull_meV_per_atom": 65, "cohesive_energy_eV_per_atom": 3.11, "band_gap_eV": 3.2, "gap_is_direct": false, "least_direct_gap_eV": 3.25, "density_g_per_cm3": 4.8, "volume_Å3_per_atom": 48.11, "magnetic_order": "none", "formation_energy_with_spin_orbit_eV_per_atom": -1.212, "band_gap_with_spin_orbit_eV": 2.91, "least_direct_gap_with_spin_orbit_eV": 2.91, "dimensions_of_bonding": 3, "is_polar": true, "nearest_neighbours_Å": {"Y–I": 3.03, "Tl–I": 3.39, "Cs–I": 3.71}, "neighbours": {"Cs": "6 I (3 at 3.71 and 3 at 3.89 Å) [CsI₆ octahedron, angles 80 to 108°]", "Tl1": "6 I (3 at 3.39 and 3 at 3.52 Å) [TlI₆ octahedron, angles 73 to 98°]", "Tl2": "6 I (3 at 3.45 and 3 at 3.49 Å) [TlI₆ octahedron, angles 73 to 107°]", "Y": "6 I (3 at 3.03 and 3 at 3.05 Å) [YI₆ octahedron, angles 85 to 98°]", "I1": "1 Y at 3.03 Å, 2 Tl at 3.45 and 3.52 Å and 1 Cs at 3.89 Å", "I2": "1 Y at 3.05 Å, 2 Tl at 3.39 and 3.49 Å and 1 Cs at 3.71 Å"}, "lowest_mixture_of_other_formulas": [{"formula": "Tl2YI5", "space_group": "Pnma", "share_of_atoms": 0.533, "formation_energy_eV_per_atom": -1.189, "structure_is_from": "Alexandria"}, {"formula": "Cs3YI6", "space_group": "P4_2/m", "share_of_atoms": 0.333, "formation_energy_eV_per_atom": -1.773, "structure_is_by_analogy": true}, {"formula": "TlI", "space_group": "Cmcm", "share_of_atoms": 0.133, "formation_energy_eV_per_atom": -0.724, "structure_is_from": "the Materials Project"}], "energy_above_that_mixture_meV_per_atom": 65}, "structure": {"cell": {"a": 8.652, "c": 22.262}, "sites": [["Cs", "3a", 0, 0, 0], ["Tl", "3a", 0, 0, 0.1933], ["Tl", "3a", 0, 0, 0.7197], ["Y", "3a", 0, 0, 0.5217], ["I", "9b", 0.0542, 0.3711, 0.1111], ["I", "9b", 0.0827, 0.715, 0.2729]], "relaxed_in": "r²SCAN+rVV10", "before_relaxation": {"source": "a calculated one from the Alexandria database", "space_group": "R3", "cell": {"a": 8.764, "c": 23.376}, "sites": [["Cs", "3a", 0, 0, 0], ["Tl", "3a", 0, 0, 0.1917], ["Tl", "3a", 0, 0, 0.7086], ["Y", "3a", 0, 0, 0.5153], ["I", "9b", 0.0493, 0.3716, 0.11], ["I", "9b", 0.0774, 0.7012, 0.2639]]}}, "notes_on_the_results": {"notes": ["Through its 6 I, Tl1 shares edges with 3 Y, and corners with 6 Tl (Tl–I–Tl 115 to 147°). Through its 6 I, Tl2 shares a face with 1 Y, and corners with 6 Tl (Tl–I–Tl 115 to 147°) and 3 Y. Through its 6 I, Y shares a face with 1 Tl, edges with 3 Tl, and corners with 3 Tl. That count leaves out Cs.", "No moments survive from a start with parallel spins.", "The band gap is indirect, from Γ to the zone-boundary point k = (0.5, 0, 0.5). The least direct gap lies at a point near k = (0, 0, 0.2). Here k is in the reciprocal axes of the conventional cell."], "on_the_method": {"known_error": "On compounds with a large volume per atom in our tests, it missed measured formation enthalpies by 0.06 eV per atom and volumes by 1.7% on average. Its competing phases and elements may have used any of our builds. Put on one zero, their energies agreed within 0.13 meV per atom in nine of ten, but about one magnetic run in fifty ended in another state."}}, "run_times": {"relaxation_and_ground_state": ["The learned potential PET-MAD, first guess at the structure, which DFT may not use (10 atoms): 12 s on 4 vCPUs (AMD EPYC).", "Our DFT code, r²SCAN+rVV10 single point, 2 runs (10 atoms): 13 s (16 k-points) and 35 s (25 k-points, spin-polarised) on 4 vCPUs (Intel Xeon).", "Our DFT code, r²SCAN+rVV10 relaxation, 2 runs (10 atoms): 15 s (98 k-points, 2 steps) and 19 s (25 k-points, 7 steps) on 16 vCPUs (Intel Xeon).", "Our DFT code, r²SCAN+rVV10 single point with band energies (10 atoms, 25 k-points, bands at 44 k-points): 16 s on 16 vCPUs (Intel Xeon).", "Our DFT code, r²SCAN+rVV10 single point with band energies, 2 runs (10 atoms, 25 k-points): 22 s (bands at 7 k-points) and 41 s (bands at 25 k-points) on 4 vCPUs (Intel Xeon).", "Our DFT code, r²SCAN+rVV10+SOC single point with band energies, 2 runs (10 atoms, 16 k-points): 9 s (bands at 11 k-points) and 17 s (with a search for the band edges over many further k-points) on 16 vCPUs.", "Together these used 28 vCPU-minutes."]}}